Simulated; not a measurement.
{"formula": "BaZn3ScGaO7", "space_group": "P6_3mc", "property": "band gap", "method": {"name": "HSE06, without phonons or spin–orbit coupling, but for the values that name the coupling", "program": "dft"}, "values": {"band_gap_eV": 4.15, "gap_type": "direct", "valence_top_at": "Γ", "conduction_bottom_at": "Γ", "least_direct_gap_eV": 4.15, "band_gap_with_spin_orbit_eV": 4.14}, "structure": {"cell": {"a": 6.202, "c": 10.072}, "sites": [["Ba", "2b", "1/3", "2/3", 0], ["Zn", "6c", 0.1729, 0.8271, 0.3213], ["Sc", "2b", "1/3", "2/3", 0.6409], ["Ga", "2a", 0, 0, 0.0724], ["O", "2a", 0, 0, 0.2562], ["O", "6c", 0.1643, 0.8357, 0.5163], ["O", "6c", 0.4914, 0.5086, 0.7579]], "relaxed_in": "r²SCAN", "starting_structure": "a calculated one from the Materials Project"}, "ground_state": {"method": "r²SCAN", "program": "dft", "energy_above_hull_meV_per_atom": 0, "band_gap_eV": 2.99, "magnetic_order": "none"}, "notes_on_the_results": {"notes": ["The gap with spin–orbit coupling is HSE06's, less the 0.01 eV that the coupling takes from the gap in r²SCAN on this structure."], "on_the_method": {"known_error": "In our tests on crystals other than halides to which it gave 4 to 6 eV, HSE06 missed 14 measured band gaps by 0.4 eV on average, nearly always too narrow, and 28 edges of absorption by as much, either way."}}, "run_times": {"this_property": ["HSE06 single point (26 atoms, 48 k-points): 41 s on 16 vCPUs (AMD EPYC).", "r²SCAN+SOC single point with band energies (26 atoms, 48 k-points, with a search for the band edges): 3.6 min on 16 vCPUs (AMD EPYC).", "Together these used 69 vCPU-minutes.", "Of these, the runs added for a study of the band edges with spin–orbit coupling used 58 vCPU-minutes."]}}